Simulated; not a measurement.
{"formula": "AgAuCl2", "space_group": "C2/m", "property": "effective masses", "method": {"name": "r²SCAN+rVV10 without spin–orbit coupling or phonons, as the bare bands' conductivity masses, averaged over each edge's carriers at 300 K", "program": "The DFT code and BoltzTraP2 26.3.1", "known_error": "In our tests against HSE06 with spin–orbit coupling, r²SCAN's mean masses were 8% off for the electrons of 12 semiconductors and 13% off for the holes of nine, which were mostly too light."}, "notes": ["The layers lie in the bc plane.", "A carrier's mass is the harmonic mean over directions.", "The distance to the next band is the least at one k-point, among the states within 0.1 eV of the edge.", "Spin–orbit coupling on its heavy atoms can change the masses markedly.", "Coordinates of k are in the reciprocal axes of the conventional cell.", "The remaining notes are on the crystal's structure and ground state.", "r²SCAN+rVV10 puts Cu's and Ag's filled d levels too high, so such a compound's gap is typically 1 to 2 eV too narrow, and can close."], "caution": "The crystal's structure or ground state is in some doubt; see the notes after the results.", "values": {"electron_mass_mₑ": 0.66, "electron_masses_by_direction_mₑ": {"at 16° from [10−1]": 0.34, "along b": 0.94, "at 21° from [101]": 1.8}, "electron_mass_within_layers_mₑ": 0.69, "electron_density_of_states_mass_mₑ": 1.2, "effective_density_of_conduction_states_at_300_K_per_cm3": 3.2e+19, "conduction_bottom_at": "near k = (0.17, 0, 0.07)", "distance_to_the_next_conduction_band_eV": 1.03, "hole_mass_mₑ": 1.2, "hole_masses_by_direction_mₑ": {"along b": 0.7, "at 11° from c": 1.7, "at 11° from the normal to the bc plane": 2.5}, "hole_mass_within_layers_mₑ": 1.0, "hole_density_of_states_mass_mₑ": 1.4, "effective_density_of_valence_states_at_300_K_per_cm3": 4.1e+19, "valence_top_at": "zone-boundary point k = (1, 0, 0)", "distance_to_the_next_valence_band_eV": 0.29}, "structure": {"cell": {"a": 9.888, "b": 3.783, "c": 4.939, "beta": 96.2}, "sites": [["Ag", "2a", 0, 0, 0], ["Au", "2d", 0, 0.5, 0.5], ["Cl", "4i", 0.3294, 0, 0.779]], "relaxed_in": "r²SCAN+rVV10", "starting_structure": "a calculated one from the Alexandria database"}, "ground_state": {"method": "r²SCAN+rVV10", "program": "dft", "energy_above_hull_meV_per_atom": 59, "magnetic_order": "none"}, "notes_on_the_results": {"notes": ["The remaining notes are on the crystal's structure and ground state.", "The crystal's relaxation moved far from the starting structure."]}, "run_times": {"this_property": ["r²SCAN+rVV10 single point with band energies, 6 runs (4 atoms, 100 k-points): from 12 s (bands at 254 k-points) to 31 s (bands at 320 k-points) on 4 vCPUs (Intel Xeon), summing to 2.1 min.", "BoltzTraP2, band interpolation and Boltzmann transport (4 atoms, 3 bands, 670 irreducible k-points): 11 s on 4 vCPUs (Intel Xeon).", "Together these used 9.2 vCPU-minutes."]}}